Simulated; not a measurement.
{"formula": "LaVS3", "space_group": "Pnma", "property": "effective masses", "method": {"name": "r²SCAN without spin–orbit coupling or phonons, as the bare bands' conductivity masses, averaged over each edge's carriers at 300 K", "program": "The DFT code and BoltzTraP2 26.3.1", "known_error": "We have no test on magnets, whose masses depend strongly on the functional."}, "notes": ["A carrier's mass is the harmonic mean over directions.", "The distance to the next band is the least at one k-point, among the states within 0.1 eV of the edge.", "A density-of-states mass is that of one band with both spins which would hold as many carriers.", "The moments are held in their order, which a real crystal may have lost at 300 K. Another order, even of nearly the same energy, can halve or double a heavy mass.", "Coordinates of k are in the reciprocal axes of the conventional cell.", "The remaining notes are on the crystal's structure and ground state.", "r²SCAN can choose the wrong magnetic order, or give one to a crystal that really has none."], "caution": "Some of these results are doubtful; see the notes after them.", "structure": {"cell": {"a": 7.829, "b": 3.833, "c": 13.278}, "sites": [["La", "4c", 0.0811, 0.25, 0.168], ["V", "4c", 0.361, 0.25, 0.9527], ["S", "4c", 0.2049, 0.25, 0.7912], ["S", "4c", 0.3298, 0.25, 0.5048], ["S", "4c", 0.4755, 0.25, 0.1126]], "relaxed_in": "r²SCAN", "starting_structure": "a calculated one from the Materials Project"}, "values": {"electron_mass_mₑ": 2.0, "electron_masses_by_direction_mₑ": {"along c": 1.6, "along a": 1.9, "along b": 2.7}, "electron_density_of_states_mass_mₑ": 1.2, "effective_density_of_conduction_states_at_300_K_per_cm3": 3.1e+19, "conduction_bottom_at": "Γ", "distance_to_the_next_conduction_band_of_its_spin_eV": 0.03, "distance_to_the_conduction_bottom_of_the_other_spin_eV": 0.1, "hole_mass_mₑ": 2.5, "hole_masses_by_direction_mₑ": {"along b": 1.6, "along c": 2.4, "along a": 5.4}, "hole_density_of_states_mass_mₑ": 2.7, "effective_density_of_valence_states_at_300_K_per_cm3": 1.1e+20, "valence_top_at": "near k = (0.2, 0, 0.33)", "distance_to_the_next_valence_band_of_its_spin_eV": 0.0, "distance_to_the_valence_top_of_the_other_spin_eV": 0.19}, "ground_state": {"method": "r²SCAN", "program": "dft", "energy_above_hull_meV_per_atom": 0, "magnetic_order": "ferromagnetic", "kind_of_order_is_decided_in_this_method": false}, "notes_on_the_results": {"notes": ["HSE06 puts the valence top at Γ, so the holes' masses may differ from these.", "The gap of these bands, 0.33 eV, is well under HSE06's, 0.99, but HSE06 can overstate the gaps of such compounds, so either may be the nearer.", "The real crystal may be a metal, without these band edges.", "The remaining notes are on the crystal's structure and ground state.", "The magnetic order is undecided, since the lowest states are too close to rank with confidence.", "The gap depends on the order: in r²SCAN and on the same k-points, another state, with opposed spins and no net moment, has a gap that is 0.15 eV wider.", "Without a U, the gap in r²SCAN of a compound with moments on an open d shell can be several times too narrow."]}, "run_times": {"this_property": ["r²SCAN single point with band energies, 7 runs (20 atoms, 120 k-points, spin-polarised): from 21 s (bands at 1 k-point) to 76 s (bands at 320 k-points) on 16 vCPUs (AMD EPYC), summing to 5.4 min.", "BoltzTraP2, band interpolation and Boltzmann transport (20 atoms, 14 bands, 403 irreducible k-points): 19 s on 4 vCPUs (AMD EPYC).", "Together these used 88 vCPU-minutes."]}}